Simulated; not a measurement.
{"material": "amorphous Hf₆₃Si₃₇ oxide", "nominal_atomic_percent": {"Hf": 21.0, "O": 66.67, "Si": 12.33}, "how_its_cells_were_made": "The learned potential PET-MAD-S 1.6 cooled 6 melts of about 100 atoms (starting temperature 4000 to 4500 K) at 87 to 99 K/ps, with its pressure corrected to DFT's, to 45% of their starting temperature, and then to 300 K in a few ps. VASP, in r²SCAN+rVV10 without spin, then relaxed each glass's atoms and volume at 0 K. Springs kept the hot anions from pairing. So fast a quench leaves more disorder than a real glass has, and the composition may really crystallise or unmix.", "cell": "Number 5 of 6. One cell's values scatter about the glass's.", "atoms_in_the_cell": {"Hf": 21, "O": 68, "Si": 13}, "structure": {"method": "A learned potential's quench, last relaxed in r²SCAN+rVV10 by our DFT code.", "cubic_cell_side_angstrom": 10.837, "positions_angstrom": {"Hf": [[0.27, 8.65, 6.08], [6.01, 3.13, 9.67], [2.9, 3.36, 7.26], [7.78, 6.26, 8.23], [4.52, 6.38, 3.2], [9.93, 9.99, 1.39], [3.82, 3.09, 2.37], [7.36, 1.19, 1.81], [6.29, 0.53, 6.92], [6.86, 9.5, 9.64], [0.4, 4.88, 5.59], [5.97, 8.31, 5.98], [4.82, 0.58, 3.91], [9.3, 0.43, 4.67], [10.02, 7.11, 0.68], [2.2, 8.93, 2.54], [6.55, 8.79, 2.03], [0.27, 1.37, 7.52], [4.13, 6.13, 6.95], [0.11, 4.6, 9.44], [1.72, 0.65, 4.59]], "O": [[5.62, 0.52, 9.24], [3.86, 4.89, 8.63], [7.73, 4.25, 2.86], [9.82, 8.58, 7.66], [8.52, 8.35, 1.55], [5.54, 1.93, 5.41], [7.12, 2.39, 7.88], [3.13, 0.5, 10.46], [1.93, 4.72, 10.21], [0.23, 8.49, 2.08], [2.76, 8.49, 0.67], [6.24, 10.57, 2.89], [9.57, 2.19, 8.96], [9.09, 4.49, 7.83], [0.8, 1.76, 10.27], [3.93, 8.18, 6.61], [0.14, 1.28, 3.8], [3.47, 10.51, 7.98], [0.23, 10.67, 8.69], [10.83, 6.71, 5.71], [8.48, 10.43, 9.0], [4.98, 4.23, 3.82], [10.2, 6.34, 9.61], [3.72, 8.07, 9.08], [6.85, 4.81, 9.25], [1.21, 4.7, 3.83], [1.64, 8.59, 7.53], [7.89, 7.27, 6.15], [8.13, 2.0, 3.83], [4.42, 3.72, 0.1], [1.49, 9.42, 4.55], [3.14, 10.63, 3.2], [3.25, 2.1, 4.06], [3.15, 5.03, 2.16], [9.49, 8.97, 4.77], [8.61, 5.81, 1.03], [5.42, 8.59, 0.17], [0.07, 0.02, 6.04], [10.13, 8.98, 10.4], [1.11, 10.69, 1.3], [6.39, 6.51, 2.31], [7.68, 7.71, 9.49], [4.56, 8.29, 2.73], [8.78, 10.68, 2.84], [0.87, 3.56, 7.73], [9.47, 2.12, 6.54], [5.45, 1.96, 2.37], [8.72, 6.54, 3.64], [9.64, 4.06, 4.81], [2.35, 2.21, 1.45], [7.0, 8.44, 4.16], [9.39, 1.14, 0.75], [0.64, 5.94, 1.48], [2.05, 1.69, 6.46], [2.39, 7.0, 3.3], [7.13, 3.98, 5.39], [7.21, 10.36, 0.65], [4.69, 4.11, 6.43], [5.93, 6.68, 7.53], [5.21, 10.25, 5.51], [3.98, 2.22, 8.57], [2.37, 5.15, 6.38], [7.07, 2.41, 0.21], [10.05, 3.7, 0.08], [4.97, 6.59, 5.1], [6.25, 9.44, 7.66], [4.1, 6.29, 0.05], [7.85, 0.1, 6.01]], "Si": [[9.87, 9.59, 8.9], [1.85, 1.05, 0.5], [8.24, 3.58, 4.23], [7.87, 5.8, 2.42], [4.0, 0.68, 9.14], [5.58, 3.57, 5.19], [3.98, 7.9, 10.69], [8.66, 2.91, 7.72], [10.06, 2.15, 10.56], [3.52, 4.91, 10.25], [1.68, 5.66, 2.64], [8.41, 7.76, 4.67], [3.15, 8.92, 7.83]]}}, "density": {"method": "The volume that VASP's r²SCAN+rVV10 gave after the learned potential's quench.", "known_error": "It was 4% from the measured density (root mean square) in 45 oxide glasses and dense films.", "g_per_cm3": 6.79}, "thermal_conductivity": {"method": "Calculated by the harmonic theory of Allen and Feldman, in r²SCAN+rVV10 without spin, by our plane-wave PAW DFT code. That relaxed the cell's atoms again at its volume, to 0.003 eV/Å, and found its force constants by perturbation theory, at 500 eV and Γ. They were interpolated to 4×4×4 wavevectors, with the long-ranged forces of the Born charges. A mode's diffusivity sums its couplings to the others by the heat flux, and we gave that sum's delta function a Gaussian's standard deviation of 1.2 meV, which is four spacings of the lower half of the modes. The modes have Bose–Einstein statistics, and the structure is frozen at every temperature. Anharmonicity, the long free paths of sound waves, any electrons' heat and a film's interfaces are left out.", "known_error": "It usually reads low, and it failed its check on films. For about 55 bulk oxide glasses at room temperature, it gave a median 0.8 of the measured value, and 0.65 to 1.1 for eight in ten. About a quarter of those were measured as diffusivities, which we multiplied by our own heat capacities. For 19 oxide and nitride films the median was 0.8 too, but that range was 0.5 to 1.6, and it predicted the changes between one laboratory's films no better than assuming none. In–Zn and In–Ga–Zn oxides read 0.45 to 0.75, and no oxide of Hf or Zr could be checked. Other temperatures are nearly unchecked, and the cold values can be much lower still, as Si₃N₄'s was at 100 K.", "cautions": ["Some of these results are doubtful; see the notes after them."], "at_300_k_w_per_m_k": 0.738, "along_x_y_and_z_at_300_k_w_per_m_k": [0.753, 0.75, 0.711], "by_temperature_w_per_m_k": {"100 K": 0.386, "150 K": 0.518, "200 K": 0.615, "250 K": 0.686, "300 K": 0.738, "400 K": 0.809, "500 K": 0.851, "600 K": 0.878}, "notes_on_the_results": {"cautions": ["In this cell, some interpolated modes away from Γ are imaginary, and are left out.", "In this cell, halving or doubling the Gaussian changes the value at 300 K by 12%.", "In this cell, halving or doubling the Gaussian changes the value at 100 K by 24%."]}}, "dielectric_response": {"method": "Perturbation theory in r²SCAN+rVV10 by our DFT code, on a shifted 2×2×2 mesh, with the ions' part from the harmonic modes at Γ. One soft mode can dominate that part in a cell.", "known_error": "These weren't themselves checked against measurements. In 356 oxide cells both constants were a median 2% above those of a method in VASP, whose static constant erred by about 25% against measured oxides. That one was 1.6 to 1.8 times too high for five of nine films with much La or Zr, and only 0.4 to 0.6 of the four highest measured constants, those of Nb₂O₅, SrTa₂O₆, LaLuO₃ and a bismuth borate.", "electronic_dielectric_constant": 3.56, "static_dielectric_constant": 12.4, "mean_born_charges_e": {"Hf": 4.8, "O": -2.16, "Si": 3.54}}, "run_times": ["r²SCAN+rVV10 relaxation, perturbation theory with a field and Allen–Feldman sums in our DFT code (102 atoms): 725 s on 16 vCPUs (AMD EPYC)."]}